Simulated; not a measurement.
{"formula": "LaMgGeBr", "space_group": "R-3m", "property": "band gap", "method": {"name": "HSE06, without phonons or spin–orbit coupling, but for the values that name the coupling", "program": "dft", "known_error": "In our tests on 150 semiconductors to which it gave 1 to 4 eV, HSE06 missed the measured gap by 0.3 eV on average, and was up to about 1 eV too narrow in ionic ones."}, "notes": ["Coordinates of k are in the reciprocal axes of the conventional cell."], "values": {"band_gap_eV": 1.28, "gap_type": "indirect", "valence_top_at": "Γ", "conduction_bottom_at": "zone-boundary point k = (0.5, 0, 0.5)", "least_direct_gap_eV": 1.55, "least_direct_gap_at": "zone-boundary point k = (0.5, 0, 0.5)", "band_gap_with_spin_orbit_eV": 1.24}, "structure": {"cell": {"a": 4.45, "c": 40.224}, "sites": [["La", "6c", 0, 0, 0.0866], ["Mg", "6c", 0, 0, 0.3104], ["Ge", "6c", 0, 0, 0.3797], ["Br", "6c", 0, 0, 0.2029]], "relaxed_in": "r²SCAN+rVV10", "starting_structure": "a calculated one from the Alexandria database"}, "ground_state": {"method": "r²SCAN+rVV10", "program": "dft", "energy_above_hull_meV_per_atom": 0, "band_gap_eV": 1.09, "magnetic_order": "none"}, "notes_on_the_results": {"notes": ["The gap with spin–orbit coupling is HSE06's, less the 0.04 eV that the coupling takes from the gap in r²SCAN on this structure."]}, "run_times": {"this_property": ["HSE06 single point with band energies (8 atoms, 100 k-points, bands at 2 k-points): 43 s on 16 vCPUs (Intel Xeon).", "r²SCAN single point, 2 runs (8 atoms): 8 s (49 k-points) and 13 s (196 k-points) on 4 vCPUs (Intel Xeon).", "r²SCAN single point with band energies, 2 runs (8 atoms, 49 k-points): 14 s (bands at 42 k-points) and 16 s (bands at 40 k-points) on 4 vCPUs (Intel Xeon).", "r²SCAN+SOC single point with band energies (8 atoms, 49 k-points, with a search for the band edges over many further k-points): 8 s on 16 vCPUs (AMD EPYC).", "Together these used 17 vCPU-minutes.", "Of these, the runs added for a study of the band edges with spin–orbit coupling (methods run: r²SCAN, r²SCAN+SOC) used 5.5 vCPU-minutes.", "A calculation may also rest on runs that weren't added for it."]}}